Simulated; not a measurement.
{"film": "amorphous In–Ga–Zn oxide (In:Ga:Zn = 3:2:1)", "defect": "one added H", "method": "Plane-wave PAW DFT in VASP 6.6.1, with the potentials In_d, Ga_d_GW, Zn, O and H, at 450 eV, in a periodic amorphous cell of about 72 metal atoms, made self-consistent at the one k-point (¼, ¼, ¼). Each run begins with a rough one in PBEsol, which in a charged cell gives a BRMIX warning, as it starts from neutral atoms. Every run is a single point at a structure that r²SCAN relaxed in our DFT code, in a cell that a learned potential had quenched. A defect's structure is a minimum from a search about one site. It needn't be the lowest there, nor its charge the stable one. The cell has one defect for about 100 O, and a uniform background cancels any charge. Its O are matched to the perfect film's by the least movement, which also names any vacant site, and a distance from the defect is from the nearest of that site and its H. r²SCAN and LAK are meta-GGAs, and HSE06 is a screened hybrid. A quadrupole coupling, as NMR sees it, is C_Q = eQV_zz/h, where V_zz is the largest principal value in size of the electric field gradient at the nucleus, with the atoms at rest and no spin. η is that tensor's asymmetry, from 0 to 1, and near 1 the sign of C_Q means little. Q is 2.85783 for ²H, −25.58 for ¹⁷O, 772 for ¹¹⁵In, 107 for ⁷¹Ga and 122 for ⁶⁷Zn, in mb (Pyykkö, Mol. Phys. 116, 1328, 2018), the last good to 8%. The cores are frozen, so their polarisation is left out. The atoms described are any H, any hydroxyl's O, the nearest metal to any H on metal and, where electrons are trapped, the nearby metal or pair of metals whose spheres gain most s electrons in r²SCAN. Beside an H, those must also match the metals that hold the electrons in our DFT code. If that leaves no O or no metal, the most changed one is added, which is that within 4 Å whose 1s level the defect moves most, up or down. In, Ga and Zn count as bonded to O within 2.65, 2.35 and 2.5 Å, and to H within 2.45, 2.2 and 2.25, and H to O within 1.3.", "film's_making": "The film is modelled by 8 cubic, periodic and stoichiometric cells of 174 atoms, with no surface and no hydrogen of their own. A learned potential cooled each from a melt, at 10 K/ps from 1,900 to 700 K, at no pressure. r²SCAN relaxed the cells to zero pressure, though a cube keeps a shear stress of about 1 GPa, and aged them: it put a vacancy (neutral, and +2) or a proton at each O, or a hydride beside each metal atom, relaxed, undid that and relaxed again, and kept any form that was over 0.04 eV lower with no O–O or metal–metal bond. A wider search can still find lower ones. A sputtered or ALD film isn't made so, and its structure may differ.", "known_errors": "Against PySCF's r²SCAN with all electrons in 11 small molecules, the gradients at In, Ga and Zn were on average 10 to 12% too small with the usual potentials, and 2 to 4% with semicore ones, which free the next s and p shells. With either they were about 4% too small at O, and 3% too large at H. In four cells of amorphous InGaZnO₄, semicore potentials raised In's by 10%, Ga's by 9% and Zn's by 4%. No value here is corrected for that. In five defects' cells with the usual potentials, a cutoff of 600 eV or four k-points moved an element's in r²SCAN by under 1% on average. No larger cell was tried, and no second code has repeated a film.", "lab_check": "Against seven measured couplings of Zn, Ga and O in crystalline oxides and hydroxides, r²SCAN's median miss was 20%, which misses our bar of 15%, LAK's 20% and HSE06's 18%. r²SCAN's were 20 to 26% too small at three Ga, 43% at the one Zn, and up to 17% too large at three O. With semicore potentials, which we tried afterwards, its median miss was 18%. We found none at In or H, or in a film.", "series": "Quadrupole couplings: added H atoms in amorphous In–Ga–Zn oxide (In:Ga:Zn = 3:2:1)", "cell": {"name": "cell 7, site 78", "atoms_with_no_defect": "In36 Ga24 Zn12 O102", "side_Å": 13.07, "film's_density_g/cm³": 6.15}, "charge": "+1", "hydrogen_is": "a hydroxyl", "atoms_within_4_Å_of_the_defect_or_described_below,_by_their_numbers_in_this_cell,_xyz_in_Å": "H 174: 0.00 0.00 0.00; O 140: 0.30 0.28 -0.89; O 105: -0.44 -0.47 1.75; Zn 67: -1.01 -0.54 -2.10; O 122: 0.95 2.11 0.92; In 24: 2.36 0.80 -0.24; Zn 71: -0.09 2.40 -0.71; O 78: -2.56 -0.16 -0.45; Ga 58: -2.15 -1.02 1.14; Zn 62: -0.23 1.38 2.31; O 114: 2.41 -0.87 1.08; Ga 44: 1.10 -1.47 2.17; O 112: -1.63 -2.77 0.86; O 139: 3.11 -0.63 -1.67; O 159: -1.80 0.98 -2.97; O 87: -1.96 -2.29 -2.10; O 101: -1.88 3.12 -0.58; Ga 59: -1.23 -3.42 -0.78; O 166: -2.18 1.99 2.37; O 79: 0.31 -1.58 -3.48; In 10: 1.95 -2.45 -2.39; In 1: -3.19 1.72 -1.56; O 129: 0.43 -3.68 -1.44; O 146: 1.00 -3.29 2.03", "nuclei": [{"nucleus": "²H of atom 174", "is": "a hydroxyl's H", "neighbours_(and_how_many_O_each_metal_has)": "nearest O at 0.984 and 1.86 Å; its O has Zn at 1.97 Å (5 O), Zn at 2.16 Å (4 O), In at 2.22 Å (6 O)", "C_Q_MHz": {"r²SCAN": 0.233, "LAK": 0.232, "HSE06": 0.235}, "η": {"r²SCAN": 0.07, "LAK": 0.08, "HSE06": 0.07}}, {"nucleus": "¹⁷O of atom 140", "is": "a hydroxyl's O", "neighbours_(and_how_many_O_each_metal_has)": "Zn at 1.97 Å (5 O), Zn at 2.16 Å (4 O), In at 2.22 Å (6 O); H at 0.984 Å", "from_the_defect_Å": 0.98, "in_the_perfect_film": "Zn at 1.90 Å (4 O), Zn at 1.99 Å (4 O), In at 2.14 Å (6 O), In at 2.42 Å (6 O)", "moved_from_there_Å": 0.84, "in_the_perfect_film_in_r²SCAN": {"C_Q_MHz": -2.42, "η": 0.96}, "C_Q_MHz": {"r²SCAN": -4.92, "LAK": -5.28, "HSE06": -4.92}, "η": {"r²SCAN": 0.76, "LAK": 0.64, "HSE06": 0.79}}, {"nucleus": "⁷¹Ga of atom 58", "is": "the most changed metal within 4 Å", "neighbours": "O at 1.85, 1.85, 1.86 and 1.89 Å; nearest metal Ga at 3.21 Å", "from_the_defect_Å": 2.63, "in_the_perfect_film": "O at 1.82, 1.85, 1.87 and 1.87 Å; nearest metal Ga at 3.18 Å", "moved_from_there_Å": 0.12, "in_the_perfect_film_in_r²SCAN": {"C_Q_MHz": 11.4, "η": 0.92}, "C_Q_MHz": {"r²SCAN": 12.3, "LAK": 12.4, "HSE06": 12.7}, "η": {"r²SCAN": 0.28, "LAK": 0.3, "HSE06": 0.3}}], "other_atoms_within_4_Å": {"columns": "the atom (and its neighbours), its distance from the defect in Å, C_Q in MHz in the perfect film in r²SCAN, the same here in r²SCAN, LAK and HSE06, and η here in r²SCAN", "rows": ["O 105 (Ga2Zn) 1.86 4.95 4.18 3.89 4.36 0.86", "Zn 67 (5 O, was 4 O) 2.39 -21.0 17.5 17.7 18.0 0.64", "O 122 (InZn3) 2.49 -2.04 -2.26 -2.21 -2.30 0.95", "In 24 (6 O) 2.50 -132 -78 -78 -81 0.53", "Zn 71 (4 O) 2.50 25.1 29.9 30.5 30.5 0.46", "O 78 (In2GaZn, was InGaZn) 2.61 -3.58 -4.27 -4.06 -4.42 0.70", "Zn 62 (4 O) 2.71 18.6 19.4 19.7 19.7 0.57", "O 114 (In2Ga) 2.78 5.21 5.15 4.74 5.42 0.44", "Ga 44 (4 O) 2.85 -9.0 10.8 10.7 11.0 0.80", "O 112 (Ga2Zn) 3.32 5.55 5.86 5.51 6.03 0.35", "O 139 (In4) 3.58 2.36 2.39 2.35 2.47 0.93", "O 159 (In2Zn) 3.61 -3.75 4.36 4.09 4.56 0.96", "O 87 (In2GaZn) 3.68 -1.97 -1.93 -1.93 2.04 0.99", "O 101 (In2Zn2) 3.69 2.34 2.10 2.04 2.13 0.56", "Ga 59 (4 O) 3.72 -18.8 -18.9 -18.9 -19.7 0.36", "O 166 (In2GaZn) 3.79 -3.11 -3.02 -2.91 -3.08 0.60", "O 79 (In2GaZn, was In2Ga) 3.84 3.63 -1.53 -1.43 -1.63 0.69", "In 10 (6 O) 3.94 292 250 246 263 0.49", "In 1 (5 O) 3.95 -344 290 285 304 0.17", "O 129 (In2Ga) 3.98 5.63 5.66 5.29 5.91 0.06", "O 146 (InGaZn) 3.99 5.42 5.42 4.96 5.66 0.64"]}, "run_times": ["r²SCAN ground state, with core levels and field gradients, in VASP, 2 runs (174 to 175 atoms): 656 to 1,096 s each on 16 vCPUs (Intel Xeon).", "LAK ground state, with core levels and field gradients, in VASP (175 atoms): 629 s on 16 vCPUs (Intel Xeon).", "HSE06 ground state, with core levels and field gradients, in VASP (175 atoms): 3,051 s on 16 vCPUs (Intel Xeon)."]}